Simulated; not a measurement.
{"formula": "Lu4Al2O9", "space_group": "P2_1/c", "property": "relaxed structure and formation energy", "method": {"name": "r²SCAN", "program": "dft", "known_error": "On oxides and halides in our tests, it missed measured formation enthalpies by 0.07 eV per atom and volumes by 1% on average. Its competing phases and elements may have used any of our builds. Put on one zero, their energies agreed within 0.13 meV per atom in nine of ten, but about one magnetic run in fifty ended in another state."}, "notes": ["A learned potential took the relaxation's first steps, and DFT finished it. No distortion of lower symmetry was looked for, except any that an order of spins or orbitals brings, so the crystal may be unstable against one.", "The hull is built from a list of measured and predicted phases of these elements, in the same method. Most of those were relaxed by a learned potential and then loosely by DFT, which in a few left the potential's cell as it was.", "A label such as Lu1 counts that element's sites, in the structure's order.", "The formation energy is relative to hcp Lu (ferromagnetic in r²SCAN, unlike the real metal; the moments lower that metal by about 25 meV per Lu atom), fcc Al and O₂ molecules.", "The gap in r²SCAN is typically 20 to 30% too narrow, by our tests."], "structure": {"cell": {"a": 7.167, "b": 10.219, "c": 11.019, "beta": 107.87}, "sites": [["Lu", "4e", 0.0859, 0.1161, 0.412], ["Lu", "4e", 0.234, 0.6176, 0.7164], ["Lu", "4e", 0.2748, 0.0994, 0.8022], ["Lu", "4e", 0.4074, 0.633, 0.0563], ["Al", "4e", 0.0874, 0.6736, 0.3885], ["Al", "4e", 0.4514, 0.1686, 0.1231], ["O", "4e", 0.0278, 0.5144, 0.3355], ["O", "4e", 0.037, 0.237, 0.7465], ["O", "4e", 0.1149, 0.7383, 0.5402], ["O", "4e", 0.1895, 0.0057, 0.607], ["O", "4e", 0.3167, 0.2353, 0.9776], ["O", "4e", 0.3197, 0.7228, 0.3845], ["O", "4e", 0.3339, -0.0002, 0.3899], ["O", "4e", 0.4313, 0.0009, 0.1388], ["O", "4e", 0.4754, 0.2488, 0.7674]], "relaxed_in": "r²SCAN", "before_relaxation": {"source": "a calculated one from the Materials Project", "space_group": "P2_1/c", "cell": {"a": 7.216, "b": 10.307, "c": 11.05, "beta": 108.07}, "sites": [["Lu", "4e", 0.0842, 0.1168, 0.4102], ["Lu", "4e", 0.2335, 0.6122, 0.7152], ["Lu", "4e", 0.2752, 0.0961, 0.8051], ["Lu", "4e", 0.4074, 0.629, 0.0596], ["Al", "4e", 0.0882, 0.6816, 0.3873], ["Al", "4e", 0.4502, 0.1759, 0.1244], ["O", "4e", 0.0261, 0.5228, 0.3313], ["O", "4e", 0.0336, 0.2278, 0.7484], ["O", "4e", 0.117, 0.7398, 0.5423], ["O", "4e", 0.1892, 0.0067, 0.6072], ["O", "4e", 0.3119, 0.2357, 0.9758], ["O", "4e", 0.3224, 0.7306, 0.3859], ["O", "4e", 0.3326, 0.0009, 0.3911], ["O", "4e", 0.4339, 0.0083, 0.1439], ["O", "4e", 0.4764, 0.2418, 0.7702]]}}, "values": {"formation_energy_eV_per_atom": -3.656, "energy_above_hull_meV_per_atom": 42, "cohesive_energy_eV_per_atom": 6.99, "band_gap_eV": 4.66, "gap_is_direct": true, "least_direct_gap_eV": 4.66, "density_g_per_cm3": 7.76, "volume_Å3_per_atom": 12.8, "magnetic_order": "none", "dimensions_of_bonding": 3, "is_polar": false, "nearest_neighbours_Å": {"Al–O": 1.73, "Lu–O": 2.15}, "neighbours": {"Lu1": "7 O (6 at 2.20 to 2.34 and 1 at 2.80 Å)", "Lu2 and Lu4": "7 O at 2.18 to 2.51 Å", "Lu3": "6 O at 2.15 to 2.32 Å [LuO₆ octahedron, angles 75 to 116°]", "Al1 and Al2": "4 O at 1.73 to 1.76 Å [AlO₄, with angles of 93 to 128°]", "O1": "1 Al at 1.74 Å and 3 Lu (2 at 2.24 and 1 at 2.80 Å)", "O2, O3, O5 and O9": "1 Al at 1.74 to 1.76 Å and 3 Lu at 2.15 to 2.51 Å", "O4": "4 Lu at 2.26 to 2.34 Å", "O6": "2 Al at 1.75 and 1.76 Å (145° apart) and 2 Lu at 2.33 and 2.40 Å", "O7": "4 Lu (1 at 2.18, 2 at 2.21 and 1 at 2.23 Å)", "O8": "1 Al at 1.73 Å and 2 Lu at 2.22 and 2.25 Å"}, "shortest_distances_of_other_pairs_Å": {"Lu–Al": 3.16, "Al–Al": 3.35, "Lu–Lu": 3.42}, "lowest_mixture_of_other_formulas": [{"formula": "Lu3Al5O12", "space_group": "Ia-3d", "share_of_atoms": 0.533, "formation_energy_eV_per_atom": -3.556, "structure_is_from": "the Materials Project"}, {"formula": "Lu2O3", "space_group": "Ia-3", "share_of_atoms": 0.467, "formation_energy_eV_per_atom": -3.86, "structure_is_from": "the Materials Project"}], "energy_above_that_mixture_meV_per_atom": 42}, "notes_on_the_results": {"notes": ["Through its 6 to 7 O, each Lu shares edges with 5 to 8 Lu and 0 to 2 Al, and corners with 1 to 2 Lu and 1 to 5 Al. Through its 4 O, Al1 shares edges with 3 Lu, and corners with 5 Lu and 1 Al (Al–O–Al 145°). Through its 4 O, Al2 shares edges with 2 Lu, and corners with 6 Lu and 1 Al (Al–O–Al 145°).", "Another structure of this formula, one from the Materials Project in space group P2_1/c too, lies 2 meV per atom below the crystal, which counts as a tie, and has nearly the same volume.", "No moments survive from a start with parallel spins.", "The band gap is direct, at Γ."]}, "run_times": {"relaxation_and_ground_state": ["The learned potential PET-MAD, first guess at the structure, which DFT may not use (60 atoms): 21 s on 4 vCPUs (AMD EPYC).", "r²SCAN single point, 2 runs (60 atoms): 21 s (16 k-points, spin-polarised) and 22 s (48 k-points) on 16 vCPUs (AMD EPYC).", "r²SCAN relaxation (60 atoms, 16 k-points, 5 steps): 21 s on 16 vCPUs (AMD EPYC).", "r²SCAN single point with band energies, 2 runs (60 atoms, 16 k-points): 13 s (bands at 15 k-points) and 48 s (bands at 62 k-points) on 16 vCPUs (AMD EPYC).", "Together these used 35 vCPU-minutes."]}}